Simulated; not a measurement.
{"formula": "Cs2HgB9Se9", "space_group": "P-1", "property": "spin–orbit splittings at the band edges", "method": {"name": "r²SCAN with spin–orbit coupling", "program": "dft", "known_error": "In our tests on 11 semiconductors with no atom heavier than tellurium, r²SCAN's split-off energies were typically 5% under the measured ones (in Carrier and Wei, arXiv:cond-mat/0403409), while its gaps are usually too narrow, and its spin splittings have had only one test against measurement (Sakano et al., arXiv:1205.3005)."}, "notes": ["The bands, and so the gap, were made self-consistent with spin–orbit coupling, with no atom moved.", "The crystal has an inversion, which with time reversal keeps every level twofold, so no band's spins are split.", "Coordinates of k are in the reciprocal axes of the conventional cell.", "The remaining notes are on the crystal's structure and ground state.", "The gap in r²SCAN is typically 20 to 30% too narrow, by our tests."], "caution": "The crystal's structure or ground state is in some doubt; see the notes after the results.", "values": {"r²SCAN_gap_without_the_coupling_eV": 2.29, "r²SCAN_gap_with_the_coupling_eV": 2.29, "valence_top_at": "near k = (0.37, −0.04, 0)", "conduction_bottom_at": "Γ", "valence_spin_splitting_meV": 0, "valence_spin_splitting_coefficient_α_eV_Å": 0, "conduction_spin_splitting_meV": 0, "conduction_spin_splitting_coefficient_α_eV_Å": 0}, "structure": {"cell": {"a": 10.106, "b": 10.971, "c": 11.26, "alpha": 101.94, "beta": 90.06, "gamma": 116.28}, "sites": [["Cs", "2i", 0.1824, 0.3475, 0.0186], ["Cs", "2i", 0.2074, 0.8319, 0.496], ["Hg", "2i", 0.3251, 0.3132, 0.5841], ["B", "2i", 0.255, 0.0906, 0.2813], ["B", "2i", 0.2561, 0.5838, 0.7906], ["B", "2i", 0.3406, 0.8773, 0.9134], ["B", "2i", 0.3405, 0.0069, 0.0387], ["B", "2i", 0.3835, 0.8738, 0.0655], ["B", "2i", 0.4214, 0.0562, 0.9046], ["B", "2i", 0.4378, 0.7285, 0.2372], ["B", "2i", 0.4874, 0.0475, 0.1494], ["B", "2i", 0.4875, 0.8397, 0.9491], ["Se", "2i", 0.1357, 0.128, 0.4032], ["Se", "2i", 0.1383, 0.3959, 0.6962], ["Se", "2i", 0.1666, 0.0247, 0.1104], ["Se", "2i", 0.1682, 0.7143, 0.8069], ["Se", "2i", 0.2656, 0.7257, 0.1543], ["Se", "2i", 0.3598, 0.1431, 0.7889], ["Se", "2i", 0.4011, 0.6034, 0.345], ["Se", "2i", 0.4506, 0.1064, 0.3216], ["Se", "2i", 0.4502, 0.6434, 0.8763]], "relaxed_in": "r²SCAN", "starting_structure": "a measured one from the Crystallography Open Database"}, "ground_state": {"method": "r²SCAN", "program": "dft", "energy_above_hull_meV_per_atom": 0, "magnetic_order": "none"}, "notes_on_the_results": {"notes": ["Without the coupling, neither edge is a threefold level that lies clear of the other bands, so no split-off energy is given.", "The remaining notes are on the crystal's structure and ground state.", "Its volume ends 5% larger than in the measured structure from which it began, which is beyond the usual error."]}, "run_times": {"this_property": ["r²SCAN+SOC single point with band energies (42 atoms, 8 k-points, with a search for the band edges over many further k-points): 68 s on 16 vCPUs (AMD EPYC)."]}}